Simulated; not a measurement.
{"formula": "SnP2O6F2", "space_group": "P-3", "property": "band gap under pressure", "method": {"name": "r²SCAN+rVV10, from cells of slightly less and more volume with the shape and atoms relaxed, at 0 K", "program": "dft", "known_error": "In our tests of r²SCAN on nine mostly stiff crystals without moments, the gap's dE/d ln V was on average 1.0 eV from the measured one and its dE/dP 7 meV per GPa, though a soft crystal's error per GPa can be many times that."}, "notes": ["Its molecules, chains or layers are only weakly bound to one another, so the modulus, and any slope per GPa, is rough.", "The slopes leave out spin–orbit coupling, which can change them.", "The remaining notes are on the crystal's structure and ground state.", "The gap in r²SCAN+rVV10 is typically 20 to 30% too narrow, by our tests."], "caution": "The crystal's structure or ground state is in some doubt; see the notes after the results.", "structure": {"cell": {"a": 5.005, "c": 6.66}, "sites": [["Sn", "1a", 0, 0, 0], ["P", "2d", "1/3", "2/3", 0.2386], ["O", "6g", 0.0645, 0.356, 0.1785], ["F", "2d", "1/3", "2/3", 0.4699]], "relaxed_in": "r²SCAN+rVV10", "starting_structure": "a calculated one from the Open Quantum Materials Database"}, "values": {"gap_slope_with_pressure_meV_per_GPa": 62.3, "gap_slope_with_log_volume_eV": -1.7, "least_direct_gap_slope_with_log_volume_eV": -1.43, "hydrostatic_bulk_modulus_GPa": 27.2}, "ground_state": {"method": "r²SCAN+rVV10", "program": "dft", "energy_above_hull_meV_per_atom": 0, "band_gap_eV": 5.41, "band_gap_with_spin_orbit_eV": 5.41, "magnetic_order": "none"}, "notes_on_the_results": {"notes": ["With 2% less and more volume (steps of 0.02 in ln V), and the shape and atoms relaxed, the pressure changes by +0.61 and −0.48 GPa, which is a bulk modulus of 27.2 GPa. Each 1% of volume changes a by 0.18% and c by 0.63%.", "The r²SCAN+rVV10 gap changes by +36 meV when squeezed and by −31 meV when stretched, so dE/d ln V is −1.70 eV and dE/dP is 62.3 meV per GPa.", "The least direct gap changes by +31 meV when squeezed and by −27 meV when stretched, so its dE/d ln V is −1.43 eV and its dE/dP is 52.7 meV per GPa.", "The remaining notes are on the crystal's structure and ground state.", "The crystal's relaxation moved far from the starting structure."]}, "run_times": {"this_property": ["r²SCAN+rVV10 relaxation in a fixed cell, 7 runs (11 atoms, 288 k-points): from 7 s to 25 s (both of those: 1 step) on 16 vCPUs (AMD EPYC), summing to 86 s.", "r²SCAN+rVV10 single point with band energies, 3 runs (11 atoms, bands at 48 k-points): from 10 s (81 k-points) to 11 s (72 k-points) on 4 vCPUs (AMD EPYC), summing to 31 s.", "Together these used 25 vCPU-minutes."]}}